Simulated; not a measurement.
{"formula": "MgAs2O4", "space_group": "P4_2/mbc", "property": "lattice thermal conductivity", "of": {"temperature_K": 600}, "method": {"name": "the phonons' Boltzmann equation with three-phonon, four-phonon and isotope scattering, and wave-like tunnelling between branches, on forces from r²SCAN", "program": "The DFT code, phono3py 4.13 and FourPhonon 1.3, with our own scripts for the force constants", "known_error": "In our test of r²SCAN near 300 K on 44 crystals that are bonded in three dimensions, it lay typically 13% above single crystals' measured values and 50% above polycrystals', and one in ten was off by a factor of 2."}, "notes": ["The crystal is taken as perfectly ordered, and any mixing of its elements on one kind of site, as in a solid solution, would usually lower the conductivity, and greatly if their masses differ widely.", "The conductivity is a mean over directions, for the perfect lattice as it is at 0 K, whether or not that survives to this temperature.", "The force constants were fitted to the forces in 50 randomly displaced supercells, with Born charges found by perturbation theory with r²SCAN.", "The strongest bonds set the cubic forces' share, which says little of a loosely held atom.", "The carriers' medians are weighted by the heat that each mode carries, and that of the free path needn't be the product of the other two. These medians follow whichever modes still carry the heat, so more scattering can raise them.", "The carriers' speed along a direction is only its part that way, and the figures that name no direction are of the mean.", "Branches are counted from the lowest at each wavevector.", "The phonons' mesh has 225 wavevectors, and a listed mode's share of the heat is that of all its equivalent wavevectors together. The modes nearest Γ also stand for the longer waves that the mesh misses, so their shares, and those of the lowest frequencies, depend on the mesh. The four-phonon rates are sampled at random, so the lifetime and share of a mode that is scattered mostly that way can be far off.", "Tunnelling between branches is in the conductivity, and is left out of the shares of the heat and of the medians.", "An element's sites are numbered in the order in which the structure lists them.", "Wavevectors q are in the reciprocal axes of the conventional cell.", "The remaining notes are on the crystal's structure and ground state.", "The gap in r²SCAN is typically 20 to 30% too narrow, by our tests."], "caution": "The crystal's structure or ground state is in some doubt; see the notes after the results.", "values": {"conductivity_W_per_m_K": 3.4, "conductivity_by_axis_W_per_m_K": {"a": 2.5, "b": 2.5, "c": 5.3}, "isotopically_pure_conductivity_W_per_m_K": 3.5, "conductivity_in_100_nm_grains_W_per_m_K": 2.8, "conductivity_by_axis_within_one_100_nm_grain_W_per_m_K": {"a": 2.0, "b": 2.0, "c": 4.2}, "frequency_below_which_heat_is_carried_in_100_nm_grains_cm-1": {"50%": 69, "90%": 396}, "percent_of_heat_by_the_lowest_three_branches_in_100_nm_grains": 52, "lattice_thermal_diffusivity_mm2_per_s": 1.3, "isochoric_heat_capacity_MJ_per_m3_K": 2.73, "heat_carriers": {"median_free_path_nm": 17, "median_speed_km_per_s": 3.0, "median_lifetime_ps": 5.5, "percent_of_heat_capacity_that_carries_half_the_heat": 0.86}, "heat_carriers_along_the_best_direction": {"median_speed_km_per_s": 2.6, "median_lifetime_ps": 5.4, "percent_of_heat_capacity_that_carries_half_the_heat": 0.7}, "heat_carriers_along_the_worst_direction": {"median_speed_km_per_s": 2.1, "median_lifetime_ps": 5.5, "percent_of_heat_capacity_that_carries_half_the_heat": 0.38}, "frequency_below_which_heat_is_carried_cm-1": {"50%": 53, "90%": 362}, "percent_of_heat_by_frequency_cm-1": {"0 to 50": 44, "50 to 100": 27, "100 to 150": 7, "150 to 200": 3, "200 to 250": 4, "250 to 300": 3, "300 to 350": 2, "350 to 400": 3, "400 to 450": 2, "450 to 500": 2, "over 500": 4}, "percent_of_heat_by_branch": {"1": 29, "2": 17, "3": 16, "4": 3, "5": 2, "6": 1, "7 to 84": 31}, "modes_that_carry_the_most_heat": [{"branch": 3, "at": "q = (1/5, 0, 1/9)", "equivalent_wavevectors": 8, "frequency_cm-1": 53, "speed_km_per_s": 4.9, "lifetime_ps": 9.8, "percent_of_heat": 5.0}, {"branch": 3, "at": "q = (0, 0, 1/9)", "equivalent_wavevectors": 2, "frequency_cm-1": 42, "speed_km_per_s": 6.1, "lifetime_ps": 27, "percent_of_heat": 4.8}, {"branch": 1, "at": "q = (1/5, 0, 0)", "equivalent_wavevectors": 4, "frequency_cm-1": 26, "speed_km_per_s": 3.1, "lifetime_ps": 36, "percent_of_heat": 4.6}, {"branch": 1, "at": "q = (1/5, 1/5, 1/9)", "equivalent_wavevectors": 8, "frequency_cm-1": 27, "speed_km_per_s": 2.9, "lifetime_ps": 25, "percent_of_heat": 3.8}, {"branch": 1, "at": "q = (1/5, 0, 1/9)", "equivalent_wavevectors": 8, "frequency_cm-1": 33, "speed_km_per_s": 3.1, "lifetime_ps": 18, "percent_of_heat": 3.6}, {"branch": 3, "at": "q = (1/5, 0, 0)", "equivalent_wavevectors": 4, "frequency_cm-1": 35, "speed_km_per_s": 4.2, "lifetime_ps": 14, "percent_of_heat": 3.3}, {"branch": 1, "at": "q = (2/5, 1/5, 1/9)", "equivalent_wavevectors": 16, "frequency_cm-1": 44, "speed_km_per_s": 3.5, "lifetime_ps": 7.2, "percent_of_heat": 2.8}, {"branch": 1, "at": "q = (0, 0, 1/9)", "equivalent_wavevectors": 2, "frequency_cm-1": 22, "speed_km_per_s": 3.3, "lifetime_ps": 44, "percent_of_heat": 2.4}], "heat_capacity_weighted_anharmonic_linewidth_percent_of_frequency": 3.8, "cubic_forces_at_classical_thermal_displacements_percent_of_harmonic": 22, "four_phonon_percent_of_heat_carrying_phonons_scattering": 18, "tunnelling_percent_of_conductivity": 17}, "structure": {"cell": {"a": 8.304, "c": 5.684}, "sites": [["Mg", "4d", 0, 0.5, 0.25], ["As", "8h", 0.1709, 0.187, 0], ["O", "8g", 0.1838, 0.6838, 0.25], ["O", "8h", 0.1313, 0.3907, 0]], "relaxed_in": "r²SCAN", "starting_structure": "a calculated one from the Alexandria database"}, "ground_state": {"method": "r²SCAN", "program": "dft", "energy_above_hull_meV_per_atom": 0, "magnetic_order": "none"}, "notes_on_the_results": {"notes": ["The conductivity would be 21% higher without four-phonon scattering, and unchanged in the relaxation-time approximation.", "Our own correction for the longest sound waves, which phono3py's mesh samples poorly, gives 11% of the conductivity.", "The grains' walls are taken to scatter every phonon. The conductivity in grains includes 0.59 W/(m K) of tunnelling, which was calculated again with the walls' scattering added to the modes' widths. The values by axis within one grain include tunnelling.", "Tunnelling isn't calculated again for the mean values without four-phonon scattering and with one isotope of each element, but is held at 0.59 W/(m K).", "By the fitted force constants, the lowest optical mode at Γ is 56 cm⁻¹, moving the atoms mostly perpendicular to c, with 71% of its kinetic energy on As and 29% on O (20% on O1); and the lowest mode of the waves that double the cell, at M, is 34 cm⁻¹, moving the atoms mostly perpendicular to c, with 56% of its kinetic energy on As, 28% on O (16% on O2 and 12% on O1) and 16% on Mg. Under 40 cm⁻¹ the fit can be off by tens of cm⁻¹, and can hide a weak instability. A mode can be low because its atoms are heavy, so these shares needn't show which atom is held most loosely.", "A separate calculation of its harmonic spectrum, by frozen waves, found no imaginary mode at its own wavevectors.", "The remaining notes are on the crystal's structure and ground state.", "Learned potentials relaxed some other structures of this formula and put them higher, and DFT didn't calculate them, so one may still be lower."]}, "run_times": {"this_property": ["Drawing of randomly displaced supercells: 3 s on 4 vCPUs (AMD EPYC).", "r²SCAN single point, 54 runs: from 9 s (140 atoms, 1 k-point) to 49 s (140 atoms, 2×2×2 k-mesh) on 16 vCPUs (AMD EPYC), summing to 16 min.", "r²SCAN DFPT permittivity and Born charges with their ground state (28 atoms, 24 k-points, further k-points of its own for the field's response): 11 s on 16 vCPUs (AMD EPYC).", "phono3py and FourPhonon, phonon Boltzmann transport with three-phonon scattering and randomly sampled four-phonon processes, after a fit of force constants to given forces (28 atoms, 225 three-phonon q-points): 5.5 min on 16 vCPUs (AMD EPYC).", "Together these used 5.8 vCPU-hours."]}}